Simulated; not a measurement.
{"formula": "CrPd4Ag", "space_group": "Pmmm", "property": "altermagnetism and spin splitting", "method": {"name": "r²SCAN", "program": "dft", "known_error": "Its classing of a given order agreed with a second analysis for all 137 antiferromagnets in our tests, so it is as sure as the calculated order and structure."}, "notes": ["The remaining notes are on the crystal's structure and ground state.", "r²SCAN puts the magnetic metals Cr, Fe and Co too low in energy beside many of their compounds, so one that has been made can seem unstable, most of all where that element is among its competing phases.", "r²SCAN can give a metal moments that are too large, or that the real one lacks, and can choose the wrong order."], "structure": {"cell": {"a": 2.796, "b": 3.887, "c": 8.372}, "sites": [["Cr", "1a", 0, 0, 0], ["Pd", "2q", 0, 0, 0.3251], ["Pd", "2t", 0.5, 0.5, 0.1602], ["Ag", "1h", 0.5, 0.5, 0.5]], "relaxed_in": "r²SCAN", "starting_structure": "a calculated one from the Alexandria database"}, "values": {"is_altermagnet": false, "largest_spin_moment_within_a_sphere_μB": 3.3}, "ground_state": {"method": "r²SCAN", "program": "dft", "energy_above_hull_meV_per_atom": 32, "magnetic_order": "antiferromagnetic"}, "notes_on_the_results": {"notes": ["In the calculated order, spins are opposed in all of the Cr–Cr pairs at 2.80 Å and in all at 3.89 Å. The real crystal's pattern can be another.", "It isn't an altermagnet, since a translation takes one spin's atoms to the other's, which makes the two spins' bands the same at every k-point. None of the orders that were searched is one."]}}